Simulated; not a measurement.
{"formula": "AgNO2", "space_group": "C2", "property": "electric field gradients and quadrupole couplings", "method": {"name": "r²SCAN+rVV10", "program": "our DFT code", "known_error": "In our tests on 74 crystals, 83 quadrupole couplings of various elements lay typically 10% from the measured ones, and within 25% four times in five, though small ones can be far off."}, "notes": ["The gradients are for atoms at rest. Vzz is the tensor's principal value of largest size. A coupling is the size of eQVzz/h, for the isotope's tabulated quadrupole moment Q (Stone, IAEA, INDC(NDS)-0833, 2021).", "The remaining notes are on the crystal's structure and ground state.", "r²SCAN+rVV10 puts Cu's and Ag's filled d levels too high, so such a compound's gap is typically 0.8 to 1.5 eV too narrow, and can close."], "caution": "Some of these results are doubtful; see the notes after them.", "values": {"sites": {"Ag": {"Vzz_1e21_V_per_m2": 13.4, "asymmetry": 0.88}, "N": {"Vzz_1e21_V_per_m2": -9.39, "asymmetry": 0.19, "Vzz_axis": "along b", "isotope": "14N", "quadrupole_coupling_size_MHz": 4.64, "highest_NQR_line_MHz": 3.7}, "O": {"Vzz_1e21_V_per_m2": -17.9, "asymmetry": 0.72, "isotope": "17O", "quadrupole_coupling_size_MHz": 11.1, "highest_NQR_line_MHz": 3.08}}}, "structure": {"cell": {"a": 6.805, "b": 5.087, "c": 3.124, "beta": 109.82}, "sites": [["Ag", "2a", 0, 0.0443, 0], ["N", "2a", 0, 0.6039, 0], ["O", "4c", 0.1583, 0.4714, 0.2092]], "relaxed_in": "r²SCAN+rVV10", "starting_structure": "a calculated one from the Materials Project"}, "ground_state": {"method": "r²SCAN+rVV10", "program": "our DFT code", "energy_above_hull_meV_per_atom": 102, "magnetic_order": "none"}, "repeats": [{"of": "a calculation of field gradients", "report": ["Electric field gradients at N, by VASP in r²SCAN+rVV10, for the crystal at rest. Vzz is the tensor's principal value of largest size, in 10²¹ V/m², and η its asymmetry. C_Q is the size of eQVzz/h, for ¹⁴N, which has spin 1 and Q = +20.44 mb. Every atom is held where it was in our DFT code's calculation of the field gradients.", "N: Vzz = −9.73 along b and η = 0.22, so ¹⁴N has C_Q = 4.81 MHz and its highest NQR line at 3.87 MHz.", "Vzz at other sites: Ag +12.3 (with η = 0.95, so of unsure sign), O −18.2.", "In our tests in r²SCAN, gradients of over 10²¹ V/m² differed between the two codes by 2.5% in the median, and by 14% or more at one site in ten.", "The number of sites follows from the structure, which the repeat holds, so it isn't checked."]}], "notes_on_the_results": {"notes": ["By Löwdin's projections, N's p orbital along the axis of Vzz holds 1.36 electrons, and the two across it 0.96 each on average. These counts move charge from anions to cations, so they compare only between sites with like neighbours, and to about 0.03 electron. In our tests such counts followed large changes of a gradient, but not always those of about 10%.", "Where the asymmetry is near 1, Vzz's sign and axis say little.", "The remaining notes are on the crystal's structure and ground state.", "The crystal's relaxation began in space group C2 with 8 atoms in the primitive cell, and ended within 0.03 Å of a smaller cell in that group."]}, "run_times": {"this_property": ["Our DFT code, r²SCAN+rVV10 single point with electric field gradients (4 atoms, 768 k-points): 10 s on 4 vCPUs (AMD EPYC).", "Our DFT code, r²SCAN+rVV10 single point (4 atoms, 768 k-points): 14 s on 4 vCPUs (AMD EPYC).", "Together these used 96 vCPU-seconds."]}}